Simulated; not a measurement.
{"formula": "Hg2SeIBr", "space_group": "C2/m", "property": "electric field gradients and quadrupole couplings", "method": {"name": "r²SCAN+rVV10", "program": "dft", "known_error": "These runs use's own PAW data, which differ from the ground state's."}, "notes": ["The gradients are for atoms at rest. Vzz is the tensor's principal value of largest size. A coupling is the size of eQVzz/h, for the isotope's tabulated quadrupole moment Q (Stone, IAEA, INDC(NDS)-0833, 2021). A site's number counts its element's sites in the structure's order.", "Spin–orbit coupling is left out, which can move the gradients at and beside Hg and I. In our tests it moved some heavy elements' by next to nothing, and Bi's in Bi₂Se₃ by over half.", "The remaining notes are on the crystal's structure and ground state.", "The gap in r²SCAN+rVV10 is typically 20 to 30% too narrow, by our tests."], "structure": {"cell": {"a": 13.809, "b": 4.376, "c": 11.624, "beta": 111.8}, "sites": [["Hg", "4i", 0.0608, 0, 0.3672], ["Hg", "4i", 0.3455, 0, 0.1512], ["Se", "4i", 0.4617, 0, 0.7634], ["I", "4i", 0.1748, 0, 0.6211], ["Br", "4i", 0.1512, 0, 0.0532]], "relaxed_in": "r²SCAN+rVV10", "starting_structure": "a calculated one from the Alexandria database"}, "values": {"sites": {"Hg1": {"Vzz_1e21_V_per_m2": 42.3, "asymmetry": 0.25, "Vzz_axis": "along a", "isotope": "201Hg", "quadrupole_coupling_size_MHz": 396, "highest_NQR_line_MHz": 200}, "Hg2": {"Vzz_1e21_V_per_m2": -54.0, "asymmetry": 0.16, "Vzz_axis": "along its bonds to Br and Se", "isotope": "201Hg", "quadrupole_coupling_size_MHz": 505, "highest_NQR_line_MHz": 254}, "Se": {"Vzz_1e21_V_per_m2": -20.8, "asymmetry": 0.59}, "I": {"Vzz_1e21_V_per_m2": 44.9, "asymmetry": 0.55, "isotope": "127I", "quadrupole_coupling_size_MHz": 747, "highest_NQR_line_MHz": 213}, "Br": {"Vzz_1e21_V_per_m2": 39.4, "asymmetry": 0.09, "isotope": "79Br", "quadrupole_coupling_size_MHz": 294, "highest_NQR_line_MHz": 147}}}, "ground_state": {"method": "r²SCAN+rVV10", "program": "dft", "energy_above_hull_meV_per_atom": 52, "magnetic_order": "none"}, "notes_on_the_results": {"notes": ["We haven't compared a gradient at Hg1 and Hg2 with measurement, so the known error doesn't cover it."]}, "run_times": {"this_property": ["r²SCAN+rVV10 single point with electric field gradients (10 atoms, 120 k-points): 42 s on 4 vCPUs (Intel Xeon)."]}}